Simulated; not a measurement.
{"formula": "Cu2MgSiSe2S2", "space_group": "C2", "property": "second-order optical susceptibility", "method": {"name": "r²SCAN perturbation theory to third order, for the electrons at low frequency with the ions held", "program": "The DFT code, with our own scripts for the figures over directions", "known_error": "In our tests on 17 crystals with gaps over 1.5 eV in r²SCAN, a main entry was typically 15% from the one measured with infrared light and at worst 3 times it, in NaNO₂, and small entries were far rougher."}, "notes": ["The response has local fields but no excitons, and keeps r²SCAN's own gap, which is about 1.7 eV on its k-mesh, though a mesh can miss the band edges.", "d is half of χ⁽²⁾, in Voigt's notation with x along a, y along b and z normal to both. Symmetry, and Kleinman's at low frequency, gives the entries that aren't listed, and all change sign in the inverted crystal.", "A powder's d is Kurtz and Perry's root mean square over orientations, which ignores phase matching. The largest d is a size, without its sign.", "Copper's filled 3d levels lie too high in r²SCAN, which often makes the gap far too narrow, so the electrons' response may be several times too large.", "The remaining notes are on the crystal's structure and ground state.", "r²SCAN puts Cu's and Ag's filled d levels too high, so such a compound's gap is typically 0.6 to 1.1 eV too narrow, and can close."], "values": {"powder_d_pm_per_V": 4.38, "largest_d_with_pump_and_harmonic_polarised_alike_pm_per_V": 6.66, "light_polarised_for_that_d": "at θ = 43° from z and φ = 62° from x", "d_pm_per_V": {"d23": 3.91, "d14": 3.74, "d16": -3.02, "d22": 1.23}, "refractive_indices_for_light_polarised": {"at θ = 38° from z and φ = 180° from x": 2.53, "along b": 2.532, "at θ = 52° from z and φ = 0° from x": 2.642}, "miller_ratio_pm_per_V": 0.025}, "structure": {"cell": {"a": 11.84, "b": 5.529, "c": 5.541, "beta": 117.09}, "sites": [["Cu", "4c", 0.2504, 0, 0.2787], ["Mg", "2a", 0, 0.5118, 0], ["Si", "2b", 0, 0.9853, 0.5], ["Se", "4c", 0.1303, 0.2221, 0.8578], ["S", "4c", 0.1239, 0.7693, 0.3985]], "relaxed_in": "r²SCAN", "starting_structure": "a calculated one from the Open Quantum Materials Database"}, "ground_state": {"method": "r²SCAN", "program": "dft", "energy_above_hull_meV_per_atom": 22, "magnetic_order": "none"}, "notes_on_the_results": {"notes": ["Miller's ratio is the powder's d over the cube of the mean linear susceptibility. The run bounds its own numerical error at 0.01 pm/V in an entry of d."]}, "run_times": {"this_property": ["r²SCAN DFPT Raman tensors and χ⁽²⁾ with their ground state (8 atoms, 4×4×4 k-mesh, 7×7×7 k-mesh for the density and further k-points of its own for the field's response): 5.0 min on 16 vCPUs (AMD EPYC)."]}}